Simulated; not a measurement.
{"formula": "VF3", "space_group": "P2_1/c", "property": "effective masses", "method": {"name": "r²SCAN+U without spin–orbit coupling or phonons, as the bare bands' conductivity masses, averaged over each edge's carriers at 300 K", "program": "The DFT code and BoltzTraP2 26.3.1"}, "notes": ["A carrier's mass is the harmonic mean over directions.", "The distance to the next band is the least at one k-point, among the states within 0.1 eV of the edge.", "A density-of-states mass is that of one band with both spins which would hold as many carriers.", "The moments are held in their order, which a real crystal may have lost at 300 K. Another order, even of nearly the same energy, can halve or double a heavy mass.", "Values are capped at 50 mₑ. A heavier mass is only rough, and the interpolation's noise can make it far too light.", "These masses can depend strongly on the U, and with the same U two codes differed by a quarter in one of our tests. Real carriers in such a crystal may hop as small polarons, which are left out.", "The remaining notes are on the crystal's structure and ground state.", "In our tests on five chlorides and bromides, the gap in r²SCAN with a U was up to 1.5 eV too narrow. We have tested no fluoride, whose gap may be several eV too narrow.", "r²SCAN+U can choose the wrong magnetic order, or give one to a crystal that really has none.", "With a U, an order of the d orbitals can distort a crystal far more than it really does."], "caution": "Some of these results are doubtful; see the notes after them.", "values": {"electron_mass_mₑ": 14, "electron_masses_by_direction_mₑ": {"at 18° from the normal to the bc plane": 11, "at 18° from c": 15, "along b": 17}, "electron_density_of_states_mass_mₑ": 7.7, "effective_density_of_conduction_states_at_300_K_per_cm3": 5.4e+20, "conduction_bottom_at": "Γ", "distance_to_the_next_conduction_band_of_its_spin_eV": 0.0, "distance_to_the_conduction_bottom_of_the_other_spin_eV": 1.16, "hole_mass_mₑ": 7.2, "hole_masses_by_direction_mₑ": {"along b": 4.7, "along c": 5.4, "along a": "over 50"}, "hole_density_of_states_mass_mₑ": 5.2, "effective_density_of_valence_states_at_300_K_per_cm3": 3e+20, "valence_top_at": "Γ", "distance_to_the_next_valence_band_of_its_spin_eV": 0.1, "distance_to_the_valence_top_of_the_other_spin_eV": "over 3"}, "structure": {"cell": {"a": 7.448, "b": 5.143, "c": 5.358, "beta": 90.32}, "sites": [["V", "2a", 0, 0, 0], ["V", "2b", 0.5, 0, 0], ["F", "4e", 0.049, 0.1859, 0.302], ["F", "4e", 0.2505, 0.5999, 0.4775], ["F", "4e", 0.4489, 0.1946, 0.311]], "relaxed_in": "r²SCAN+U (U = 1 eV on V)", "starting_structure": "a calculated one from the Materials Project"}, "ground_state": {"method": "r²SCAN+U", "program": "dft", "energy_above_hull_meV_per_atom": 0, "magnetic_order": "ferromagnetic"}, "notes_on_the_results": {"notes": ["Holes, whose edge lies at Γ: 4.72 mₑ along b, 5.44 along c and 54 along a, with a harmonic mean of 7.24. Their density-of-states mass, that of one band with both spins which would hold as many carriers as all their valleys do, is 5.21 mₑ. At the edge's own wavevector, the next band of its spin lies 0.15 eV lower. Among the states within 0.1 eV of the edge, that vertical distance falls to about 0.10 eV. The other spin's edge lies about 3.80 eV lower.", "The gap of these bands, 1.21 eV, is well under HSE06's, 2.88, but HSE06 can overstate the gaps of such compounds, so either may be the nearer.", "The remaining notes are on the crystal's structure and ground state.", "The crystal's structure is within 0.1 Å of space group Pnma.", "The crystal's relaxation began in space group Pnma with 16 atoms in the primitive cell, and didn't keep that symmetry."], "on_the_method": {"known_error": "We have no test on magnets or on bands as narrow as its electrons' and holes', whose masses depend strongly on the functional and the U, and whose real carriers often hop as small polarons."}}, "run_times": {"this_property": ["r²SCAN+U single point with band energies, 5 runs (16 atoms, 256 k-points, spin-polarised): from 12 s (bands at 61 k-points) to 48 s (bands at 320 k-points) on 16 vCPUs (AMD EPYC), summing to 2.4 min.", "BoltzTraP2, band interpolation and Boltzmann transport (16 atoms, 10 bands, 393 irreducible k-points): 7 s on 4 vCPUs (AMD EPYC).", "Together these used 38 vCPU-minutes."]}}